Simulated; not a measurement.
{"material": "amorphous SiO₂/largely crystalline HfO₂ with an oxide layer of 75% Tc and 25% Zr", "family": "dipole layers between amorphous silica and largely crystalline hafnia", "design": {"dopant": "Tc", "codopant": "Zr", "share": 25}, "added_cations_1e14_per_cm2": {"Tc": 5.44, "Zr": 1.81}, "method": "Learned potentials made this structure. NEP89 quenched the two films, and PET-MAD relaxed them, and then, with every mass set to 25 u, melted the middle of the stack at 5000 K, held it at 3200 K for 4.5 ps, cooled it to 1400 K in 9 ps and then to 100 K, and relaxed it. r²SCAN at 500 eV (PAW, Γ point, dipole correction) then relaxed it for up to 12 steps, towards 0.12 eV/Å. Atoms tagged 0 stayed where the potentials put them, and those tagged 2 moved as one body. The undoped stacks' and crystalline oxides' values were calculated beforehand in the DFT code, with the same PAW files. A threshold shift is the vacuum step of a blank, which is the same stack with a layer of HfO₂, less this stack's. In trials with Tc alone, no chain of bonds joined the silica to the hafnia in 8 of 11 cells. The shift of such a cell is that of two separate faces with the oxide between them, and not of a bonded gate stack.", "check_against_measurements": "This method missed its check: for six elements, differences between mean shifts were 0.32 V off, where 0.25 was allowed and predicting no change gives 0.44. That supports a large change's direction, and not its size. The other quantities are unchecked. No measured shift was compared for Tc. No measured shift was compared for Zr.", "limits": "There is no silicon channel, gate metal or fixed charge, and the layer was put at the interface by hand. The potentials have no explicit long-range electrostatics. PET-MAD's energies favour large dipoles more than r²SCAN's do, so it probably exaggerates differences between layers. The slab's free faces can set its gap. The melt's height is fixed by an assumed volume for each oxide, which the added thickness mostly repeats.", "note": "This is one small glass. Its step scatters from glass to glass by 0.6 to 1.2 V, depending on the layer, so only the mean of many is a prediction. A state's shares are as the DFT code divides it among the atoms, and another division would give other shares.", "zero_of_the_shifts": "The blank only adds HfO₂ to HfO₂, which should shift nothing, yet its vacuum step lies 0.26 ± 0.05 V from that of the stack with no layer, for an unknown cause. So the zero of these shifts is unsure by about that much, and those from the blank were mostly more negative than the measured ones. This layer's mean shift is negative from the blank and positive from the stack with no layer, so the calculation doesn't show which way it moves a threshold.", "r2SCAN": {"vacuum_step_hafnia_less_silica_eV": -1.206, "slab_gap_eV": 1.64, "highest_filled_state_shares": {"Si": 0.0, "O": 0.95, "Hf": 0.05, "Tc": 0.0, "Zr": 0.0}, "lowest_empty_state_shares": {"Si": 0.0, "O": 0.46, "Hf": 0.03, "Tc": 0.5, "Zr": 0.01}, "threshold_shift_V": -0.769, "largest_force_left_eV_per_angstrom": 0.089, "dopants": {"Tc": {"effective_coordination_number": 3.96, "oxygen_bond_angstrom": 1.72, "share_of_its_oxygens_on_Si": 0.04, "share_of_its_oxygens_on_Hf": 0.36}, "Zr": {"effective_coordination_number": 5.41, "oxygen_bond_angstrom": 2.093, "share_of_its_oxygens_on_Si": 0.09, "share_of_its_oxygens_on_Hf": 0.45}}, "Si_O_Si_bridges": 47, "oxygens_on_one_Si": 2, "O_O_bonds": 0}, "structure_from_the_learned_potentials": {"cell_angstrom": [10.5, 10.5, 32.0], "elements": "Si Si O O O Si O Si Si O O Si O O Si O O O O O O Si O O Si Si Si Si O O O Si O O O O Si O Si O O O O O Si O O O Si O O Si O Si O O Si O O O Si O Si O O O O O Si O Si O O O O Hf O Hf O Hf O O Hf O Hf Hf O O Hf O O O Hf O Hf O Hf O O O Hf O Hf O Hf Hf O Hf O O O O O O O O O O O O Hf O O O O Hf Hf O O Hf O O O Hf Hf Hf O Hf O O Hf O O O O O Tc O O Zr Tc Tc O O O O O O O O O O O O O O O O O O O Tc Zr O O Tc Tc", "tags": "011011000100011110110110101111011001110111111100100100111010000011000100212111112222122221121212211111221112212111212121221212121222212221112211111111111111111111111111111111111", "positions_angstrom": [[5.265, 9.789, 6.427], [7.548, 5.774, 9.432], [1.828, 8.56, 14.617], [4.364, 3.748, 6.832], [8.646, 5.357, 10.561], [1.269, 4.882, 12.878], [2.082, 4.79, 7.483], [4.171, 7.804, 8.441], [0.012, 1.104, 7.154], [3.837, 9.854, 12.08], [4.382, 6.175, 8.16], [0.307, 8.926, 6.163], [2.952, 1.602, 7.637], [9.678, 1.513, 13.358], [9.389, 8.391, 11.562], [8.034, 3.47, 13.333], [6.618, 5.5, 12.503], [5.263, 8.869, 7.805], [9.722, 3.108, 11.256], [9.33, 10.008, 11.748], [6.665, 4.502, 8.953], [4.018, 8.306, 11.629], [1.79, 2.93, 9.378], [0.81, 10.486, 6.266], [10.267, 0.123, 12.894], [8.231, 9.89, 6.4], [1.534, 7.647, 13.32], [6.7, 6.962, 11.845], [2.79, 4.384, 12.747], [5.553, 4.55, 15.734], [0.596, 0.721, 8.652], [6.689, 3.886, 12.55], [0.23, 3.839, 13.53], [3.448, 6.298, 5.791], [4.139, 8.991, 5.501], [8.087, 7.706, 12.233], [2.769, 0.507, 11.764], [6.788, 3.118, 11.092], [2.056, 1.378, 8.97], [1.234, 6.153, 13.853], [9.434, 8.135, 9.976], [2.374, 1.464, 19.91], [6.597, 6.822, 10.221], [5.255, 3.407, 13.144], [10.029, 4.529, 10.528], [2.782, 7.518, 12.289], [1.498, 8.148, 5.372], [10.365, 4.466, 8.959], [9.513, 3.013, 12.873], [6.758, 9.815, 5.741], [2.825, 8.132, 7.582], [5.777, 3.474, 9.869], [8.307, 6.558, 8.252], [2.994, 7.885, 5.974], [3.995, 8.091, 10.016], [2.682, 0.506, 10.143], [3.936, 3.416, 12.19], [8.932, 0.849, 6.791], [0.242, 8.027, 12.378], [9.318, 9.075, 5.473], [3.603, 5.219, 7.052], [0.397, 2.699, 7.044], [4.455, 2.186, 7.439], [5.073, 0.924, 6.602], [4.418, 3.918, 10.689], [0.703, 5.25, 11.379], [5.297, 2.321, 8.838], [10.45, 8.149, 7.581], [1.056, 3.74, 8.152], [5.421, 7.837, 12.267], [9.045, 8.014, 8.41], [8.076, 9.159, 7.833], [2.108, 5.5, 26.569], [9.888, 9.764, 14.289], [9.103, 5.5, 26.565], [0.149, 1.021, 22.572], [7.418, 8.291, 21.86], [4.023, 4.902, 22.385], [8.235, 4.934, 15.674], [7.387, 6.423, 22.557], [9.097, 2.69, 26.625], [2.102, 0.249, 26.575], [0.354, 1.541, 26.203], [0.358, 0.288, 24.619], [8.166, 1.115, 18.898], [9.11, 9.379, 25.105], [9.108, 0.251, 26.576], [0.354, 3.014, 24.816], [3.856, 6.79, 26.201], [9.272, 9.674, 22.955], [3.874, 2.87, 21.516], [5.605, 7.94, 26.628], [7.4, 3.166, 21.996], [5.601, 0.249, 26.561], [0.156, 5.02, 22.423], [7.363, 0.282, 24.619], [2.106, 4.127, 25.098], [2.106, 1.373, 22.823], [2.098, 4.629, 22.988], [9.484, 6.796, 22.296], [7.366, 10.418, 22.38], [0.353, 5.292, 20.461], [9.101, 4.125, 25.099], [7.341, 5.536, 24.619], [4.003, 0.998, 22.557], [3.986, 8.373, 22.231], [8.861, 0.042, 16.976], [5.598, 4.129, 25.101], [2.108, 2.692, 26.626], [5.09, 6.652, 22.465], [2.106, 7.942, 26.627], [0.1, 8.449, 16.722], [2.331, 9.0, 23.013], [0.679, 7.951, 20.11], [7.36, 8.26, 24.816], [10.065, 1.61, 18.748], [5.601, 5.498, 26.579], [1.764, 3.772, 18.944], [3.843, 0.28, 24.614], [9.858, 2.794, 15.874], [5.606, 9.371, 25.098], [5.598, 2.69, 26.626], [8.897, 4.277, 23.042], [3.856, 8.256, 24.808], [6.08, 1.527, 22.057], [3.85, 1.54, 26.195], [2.044, 9.55, 20.063], [3.852, 3.004, 24.8], [5.698, 4.024, 23.035], [7.355, 6.789, 26.203], [0.358, 8.26, 24.806], [0.36, 5.537, 24.614], [7.348, 3.01, 24.806], [9.464, 8.542, 21.115], [0.358, 6.793, 26.197], [2.107, 9.378, 25.099], [3.86, 5.533, 24.617], [10.256, 3.319, 19.686], [0.21, 2.968, 21.609], [2.888, 3.949, 15.997], [7.351, 1.543, 26.197], [9.11, 7.94, 26.628], [6.398, 0.218, 18.076], [3.097, 7.724, 20.529], [3.301, 4.959, 20.487], [5.439, 9.665, 23.008], [7.138, 7.11, 18.553], [7.07, 7.971, 17.089], [0.996, 0.47, 16.269], [2.491, 8.145, 16.532], [8.79, 3.766, 16.728], [4.08, 5.096, 16.333], [1.859, 6.643, 17.643], [4.616, 1.254, 16.207], [3.791, 10.161, 21.093], [3.318, 1.93, 12.218], [8.58, 7.641, 19.455], [5.751, 7.464, 19.452], [6.639, 10.253, 15.283], [7.591, 2.646, 17.369], [4.449, 9.041, 16.578], [9.71, 4.503, 18.049], [8.151, 10.332, 20.444], [4.434, 2.745, 18.746], [1.328, 0.212, 12.478], [7.24, 5.086, 21.215], [4.226, 5.315, 18.022], [8.182, 2.762, 20.109], [2.307, 9.392, 18.168], [7.2, 5.449, 18.211], [8.639, 1.621, 22.604], [5.546, 10.409, 16.546], [1.898, 6.302, 19.545], [0.36, 10.285, 21.017], [3.691, 6.681, 15.605], [3.165, 3.002, 19.781], [10.19, 9.959, 16.058]]}, "structure_after_r2SCAN": {"cell_angstrom": [10.5, 10.5, 32.0], "elements": "Si Si O O O Si O Si Si O O Si O O Si O O O O O O Si O O Si Si Si Si O O O Si O O O O Si O Si O O O O O Si O O O Si O O Si O Si O O Si O O O Si O Si O O O O O Si O Si O O O O Hf O Hf O Hf O O Hf O Hf Hf O O Hf O O O Hf O Hf O Hf O O O Hf O Hf O Hf Hf O Hf O O O O O O O O O O O O Hf O O O O Hf Hf O O Hf O O O Hf Hf Hf O Hf O O Hf O O O O O Tc O O Zr Tc Tc O O O O O O O O O O O O O O O O O O O Tc Zr O O Tc Tc", "tags": "011011000100011110110110101111011001110111111100100100111010000011000100212111112222122221121212211111221112212111212121221212121222212221112211111111111111111111111111111111111", "positions_angstrom": [[5.265, 9.789, 6.427], [7.547, 5.776, 9.43], [1.945, 8.552, 14.584], [4.364, 3.748, 6.832], [8.638, 5.356, 10.558], [1.258, 4.893, 12.868], [2.082, 4.79, 7.483], [4.171, 7.804, 8.441], [0.012, 1.104, 7.154], [3.849, 9.856, 12.074], [4.382, 6.175, 8.16], [0.307, 8.926, 6.163], [2.952, 1.602, 7.637], [9.681, 1.519, 13.334], [9.426, 8.398, 11.554], [8.028, 3.477, 13.33], [6.637, 5.521, 12.498], [5.263, 8.869, 7.805], [9.723, 3.114, 11.248], [9.36, 10.013, 11.732], [6.665, 4.502, 8.953], [4.046, 8.314, 11.62], [1.789, 2.929, 9.378], [0.81, 10.486, 6.266], [10.3, 0.148, 12.864], [8.231, 9.89, 6.4], [1.584, 7.647, 13.294], [6.728, 6.984, 11.841], [2.768, 4.372, 12.723], [5.684, 4.408, 15.88], [0.596, 0.721, 8.652], [6.69, 3.908, 12.55], [0.208, 3.865, 13.525], [3.448, 6.298, 5.791], [4.139, 8.991, 5.501], [8.124, 7.711, 12.224], [2.802, 0.52, 11.746], [6.775, 3.124, 11.098], [2.056, 1.378, 8.97], [1.266, 6.163, 13.844], [9.452, 8.133, 9.97], [2.967, 1.089, 19.768], [6.606, 6.832, 10.219], [5.247, 3.463, 13.146], [10.023, 4.537, 10.524], [2.817, 7.497, 12.253], [1.498, 8.148, 5.372], [10.365, 4.466, 8.959], [9.506, 3.022, 12.865], [6.758, 9.815, 5.741], [2.825, 8.132, 7.582], [5.776, 3.477, 9.867], [8.307, 6.558, 8.252], [2.994, 7.885, 5.974], [4.015, 8.105, 10.01], [2.706, 0.511, 10.129], [3.941, 3.437, 12.177], [8.932, 0.849, 6.791], [0.287, 8.039, 12.364], [9.318, 9.075, 5.473], [3.603, 5.219, 7.052], [0.397, 2.699, 7.044], [4.455, 2.186, 7.439], [5.073, 0.924, 6.602], [4.42, 3.944, 10.678], [0.685, 5.27, 11.378], [5.297, 2.321, 8.838], [10.45, 8.149, 7.581], [1.056, 3.74, 8.152], [5.454, 7.866, 12.262], [9.045, 8.014, 8.41], [8.076, 9.159, 7.833], [2.675, 5.036, 26.505], [10.012, 9.757, 14.254], [9.67, 5.036, 26.502], [0.699, 0.631, 22.527], [7.983, 7.892, 21.8], [4.568, 4.468, 22.334], [8.418, 4.775, 15.806], [7.955, 6.039, 22.533], [9.664, 2.227, 26.561], [2.669, -0.214, 26.511], [0.922, 1.078, 26.139], [0.926, -0.176, 24.556], [8.575, 0.822, 18.896], [9.677, 8.915, 25.042], [9.675, -0.213, 26.513], [0.921, 2.55, 24.753], [4.423, 6.326, 26.137], [9.833, 9.259, 22.893], [4.428, 2.459, 21.431], [6.172, 7.476, 26.564], [7.948, 2.768, 22.006], [6.168, -0.214, 26.498], [0.737, 4.616, 22.357], [7.93, -0.181, 24.555], [2.673, 3.664, 25.034], [2.664, 0.938, 22.755], [2.654, 4.176, 22.945], [10.038, 6.39, 22.245], [7.916, 10.005, 22.316], [0.928, 4.936, 20.406], [9.668, 3.661, 25.036], [7.908, 5.072, 24.555], [4.573, 0.587, 22.493], [4.602, 7.959, 22.017], [9.14, -0.061, 16.913], [6.166, 3.666, 25.038], [2.675, 2.228, 26.562], [5.627, 6.22, 22.374], [2.673, 7.478, 26.563], [0.363, 8.365, 16.672], [2.954, 8.49, 22.886], [1.229, 7.58, 20.081], [7.927, 7.796, 24.752], [10.481, 1.304, 18.687], [6.168, 5.034, 26.516], [2.234, 3.406, 18.841], [4.41, -0.183, 24.55], [10.059, 2.626, 15.849], [6.173, 8.908, 25.034], [6.165, 2.226, 26.562], [9.497, 3.848, 22.988], [4.424, 7.793, 24.745], [6.639, 1.119, 22.024], [4.418, 1.077, 26.131], [2.553, 9.206, 20.03], [4.42, 2.54, 24.737], [6.233, 3.58, 22.988], [7.922, 6.326, 26.139], [0.926, 7.796, 24.742], [0.927, 5.074, 24.55], [7.915, 2.546, 24.743], [10.025, 8.139, 21.064], [0.925, 6.33, 26.133], [2.674, 8.914, 25.036], [4.427, 5.07, 24.554], [10.724, 3.001, 19.624], [0.773, 2.574, 21.512], [3.003, 3.976, 16.011], [7.918, 1.08, 26.133], [9.678, 7.476, 26.565], [6.694, 0.048, 18.094], [3.65, 7.367, 20.328], [3.749, 4.562, 20.471], [5.997, 9.236, 22.929], [7.558, 7.026, 18.561], [7.533, 7.844, 17.074], [1.271, 0.387, 16.193], [2.717, 8.061, 16.482], [9.039, 3.573, 16.786], [4.23, 5.066, 16.38], [2.108, 6.518, 17.514], [4.839, 1.198, 16.336], [4.344, 9.807, 20.997], [3.374, 1.934, 12.195], [9.118, 7.343, 19.36], [6.295, 7.596, 19.54], [6.869, 10.278, 15.281], [7.874, 2.457, 17.47], [4.734, 8.957, 16.522], [10.007, 4.259, 18.106], [8.658, 9.983, 20.374], [4.912, 2.633, 18.67], [1.356, 0.256, 12.449], [7.791, 4.7, 21.22], [4.325, 5.376, 18.094], [8.686, 2.427, 20.117], [2.626, 9.228, 18.112], [7.378, 5.368, 18.294], [9.2, 1.215, 22.569], [5.8, 10.35, 16.57], [2.437, 5.96, 19.386], [0.882, 9.925, 20.958], [3.98, 6.608, 15.532], [3.629, 2.68, 19.724], [10.47, 9.873, 15.994]]}, "run_times": ["melt and quench of 2 cells with the learned potential PET-MAD, 64 runs (177 atoms): 2,389 to 5,946 s each on 4 vCPUs (AMD EPYC, Intel Xeon).", "r²SCAN relaxation, 128 runs (177 atoms): 175 to 1,146 s each on 16 vCPUs (AMD EPYC, Intel Xeon).", "HSE06 single point, 2 runs (177 atoms): 829 to 1,433 s each on 16 vCPUs (AMD EPYC, Intel Xeon)."]}